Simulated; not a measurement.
{"formula": "La6FeCoSn2", "space_group": "I4mm", "property": "relaxed structure and formation energy", "method": {"name": "r²SCAN", "program": "dft", "known_error": "On alloys and other crystals with few anions or none in our tests, it missed measured formation enthalpies by 0.05 eV per atom and volumes by 1.5% on average. Its competing phases and elements may have used any of our builds. Put on one zero, their energies agreed within 0.13 meV per atom in nine of ten, but about one magnetic run in fifty ended in another state."}, "notes": ["A learned potential took the relaxation's first steps, and DFT finished it. No distortion of lower symmetry was looked for, except any that an order of spins or orbitals brings, so the crystal may be unstable against one.", "The values with spin–orbit coupling rest on a further run, with no atom moved. All the others leave it out.", "The hull is built from a list of measured and predicted phases of these elements, in the same method. Most of those were relaxed by a learned potential and then loosely by DFT, which in a few left the potential's cell as it was.", "In our tests the cohesive energies of 22 transition metals missed by 0.4 eV per atom on average, and a compound carries its elements' errors in proportion.", "The states at the Fermi level are averaged over about 0.1 eV.", "A label such as La1 counts that element's sites, in the structure's order.", "Our list of phases has no other structure of this formula, so none was compared.", "r²SCAN puts the magnetic metals Cr, Fe and Co too low in energy beside many of their compounds, so one that has been made can seem unstable, most of all where that element is among its competing phases. In our tests, the formation energies of CoSb, Co₂P, Zr₂Co, HfCo₂, FeGe, FeSi and Cr₃Si lay about 0.1 to 0.2 eV per atom above measured ones, but those of Pt's alloys with Cr or Fe (CrPt₃, FePt, FePt₃ and Fe₃Pt) lay about as far below. r²SCAN puts grey tin, the reference for Sn, about 0.1 eV per atom too far below white tin, the metal (against the real difference in Mehl et al., arXiv:2010.07168). So a metal's formation energy can be about 0.1 eV too high for each Sn atom, as our fit to measured intermetallics also finds, with a wide scatter. That changes its energy above the hull only where elemental Sn is a competing phase."], "values": {"formation_energy_eV_per_atom": -0.407, "energy_above_hull_meV_per_atom": 82, "cohesive_energy_eV_per_atom": 4.36, "band_gap_eV": 0.0, "states_at_fermi_level_per_eV_per_atom": 0.58, "unenhanced_sommerfeld_coefficient_mJ_per_K2_per_mol_of_atoms": 1.36, "density_g_per_cm3": 6.76, "volume_Å3_per_atom": 29.1, "magnetic_order": "none", "formation_energy_with_spin_orbit_eV_per_atom": -0.406, "band_gap_with_spin_orbit_eV": 0.0, "states_at_fermi_level_with_spin_orbit_per_eV_per_atom": 0.59, "dimensions_of_bonding": 3, "is_polar": true, "nearest_neighbours_Å": {"La–Fe": 2.33, "La–Co": 2.61, "La–Sn": 3.71}, "neighbours": {"La1": "1 Fe at 2.33 Å, 1 Co at 2.78 Å (Fe–La–Co 180°), 8 La (4 at 3.66 and 4 at 3.78 Å) and 4 Sn at 3.72 Å", "La2": "1 Co at 2.66 Å, 1 Fe at 2.75 Å (Co–La–Fe 180°), 8 La (4 at 3.69 and 4 at 3.75 Å) and 4 Sn at 3.72 Å", "La3": "1 Co at 2.61 Å, 1 Fe at 2.66 Å (Co–La–Fe 175°), 8 La at 3.66 to 3.78 Å and 4 Sn (2 at 3.71 and 2 at 3.73 Å)", "Fe": "6 La (1 at 2.33, 4 at 2.66 and 1 at 2.75 Å) [octahedron, uneven bonds, angles 86 to 94°]", "Co": "6 La (4 at 2.61, 1 at 2.66 and 1 at 2.78 Å) [octahedron]", "Sn": "12 La (4 at 3.71, 4 at 3.72 and 4 at 3.73 Å) [cuboctahedron]"}, "lowest_mixture_of_other_formulas": [{"formula": "La3Sn", "space_group": "Pm-3m", "share_of_atoms": 0.8, "formation_energy_eV_per_atom": -0.556, "structure_is_from": "the Materials Project"}, {"formula": "FeCo", "space_group": "Pm-3m", "share_of_atoms": 0.2, "formation_energy_eV_per_atom": -0.219, "structure_is_from": "the Materials Project"}], "energy_above_that_mixture_meV_per_atom": 82}, "structure": {"cell": {"a": 7.439, "c": 10.519}, "sites": [["La", "2a", 0, 0, 0], ["La", "2a", 0, 0, 0.4833], ["La", "8c", 0.252, 0.252, 0.2396], ["Fe", "2a", 0, 0, 0.2215], ["Co", "2a", 0, 0, 0.736], ["Sn", "4b", 0, 0.5, 0.4877]], "relaxed_in": "r²SCAN", "before_relaxation": {"source": "a calculated one from the Alexandria database", "space_group": "I4mm", "cell": {"a": 7.477, "c": 10.53}, "sites": [["La", "2a", 0, 0, 0], ["La", "2a", 0, 0, 0.4937], ["La", "8c", 0.2494, 0.2494, 0.2462], ["Fe", "2a", 0, 0, 0.2346], ["Co", "2a", 0, 0, 0.7446], ["Sn", "4b", 0, 0.5, 0.4953]]}}, "notes_on_the_results": {"notes": ["The formation energy is relative to double hcp La, ferromagnetic bcc Fe, ferromagnetic fcc Co (lower in r²SCAN than its usual form) and grey Sn.", "No lower state came from starting with parallel or opposed spins."]}, "run_times": {"relaxation_and_ground_state": ["The learned potential PET-OMat, first guess at the structure, which DFT may not use (10 atoms): 7 s on 4 vCPUs (Intel Xeon).", "r²SCAN single point, 7 runs (10 atoms): from 15 s (3×3×3 k-mesh, spin-polarised) to 98 s (128 k-points, spin-polarised, light settings) on 4 vCPUs (Intel Xeon), summing to 5.6 min.", "r²SCAN single point, 2 runs (20 atoms, 64 k-points, spin-polarised, light settings): 24 to 64 s each on 16 vCPUs.", "r²SCAN relaxation (10 atoms, 5×5×5 k-mesh, 5 steps): 12 s on 16 vCPUs (Intel Xeon).", "r²SCAN single point with band energies (10 atoms, 192 k-points, bands at 94 k-points): 44 s on 16 vCPUs (Intel Xeon).", "r²SCAN single point with density of states (10 atoms, 75 k-points, 600-point k-mesh for the density of states): 45 s on 4 vCPUs (Intel Xeon).", "r²SCAN+SOC single point with density of states (10 atoms, 75 k-points, 600-point k-mesh for the density of states): 22 s on 16 vCPUs (AMD EPYC).", "Together these used 70 vCPU-minutes."]}}